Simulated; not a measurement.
{"formula": "Rb3Ag2HP4O14", "space_group": "P-1", "property": "refractive index and optical absorption", "method": {"name": "r²SCAN by independent particles, moved to HSE06's gap, without excitons, local fields, phonons or spin–orbit coupling", "program": "dft", "known_error": "We have no test on magnets, and in our tests on 54 other crystals with direct gaps over 1.2 eV, it missed the refractive index measured below the gap by 3% on average."}, "notes": ["The onsets share the error of HSE06's gap. We have no test on such magnets, and in our tests on 44 magnetic insulators of 3d metals HSE06 missed the measured gap by 0.7 eV on average.", "The remaining notes are on the crystal's structure and ground state.", "r²SCAN can choose the wrong magnetic order, or give one to a crystal that really has none."], "caution": "Some of these results are doubtful; see the notes after them.", "values": {"refractive_index_at_long_wavelengths": 1.8, "electronic_permittivity": 3.24, "refractive_index_at_589_nm": 2.15, "refractive_index_at_589_nm_by_polarisation": {"at 44° from b": 1.59, "at 31° from c": 1.72, "along a": 2.89}, "birefringence_at_long_wavelengths": 0.552, "birefringence_at_589_nm": 1.303, "abbe_number": null, "onset_of_direct_absorption_at_1_per_μm_eV": 2.45, "onset_above_band_gap_eV": 0.0, "onset_of_direct_absorption_at_10_per_μm_eV": 2.45, "direct_absorption_at_589_nm_per_μm": 0, "efficiency_of_an_ideal_solar_cell_0.5_μm_thick_by_direct_absorption_percent": 10.2}, "structure": {"cell": {"a": 5.581, "b": 5.837, "c": 13.092, "alpha": 90.86, "beta": 100.39, "gamma": 117.05}, "sites": [["Rb", "1a", 0, 0, 0], ["Rb", "2i", 0.2071, 0.8572, 0.5674], ["Ag", "2i", 0.0113, 0.7352, 0.2742], ["H", "1e", 0.5, 0.5, 0], ["P", "2i", 0.4122, 0.4633, 0.3419], ["P", "2i", 0.437, 0.6882, 0.1474], ["O", "2i", 0.2538, 0.1383, 0.817], ["O", "2i", 0.2724, 0.3863, 0.6215], ["O", "2i", 0.2794, 0.6236, 0.3765], ["O", "2i", 0.2753, 0.8297, 0.1656], ["O", "2i", 0.2912, 0.1928, 0.3715], ["O", "2i", 0.3506, 0.4424, 0.2144], ["O", "2i", 0.3557, 0.5699, 0.0338]], "relaxed_in": "r²SCAN", "starting_structure": "a calculated one from the Open Quantum Materials Database"}, "ground_state": {"method": "r²SCAN", "program": "dft", "energy_above_hull_meV_per_atom": 2, "magnetic_order": "antiferromagnetic"}, "notes_on_the_results": {"notes": ["Every transition is moved up by 1.49 eV, which makes the least direct gap 2.45 eV, as in HSE06. That is also its band gap, to within 0.02 eV.", "The transition across r²SCAN's least direct gap is weak: its Kane energy 2|p|²/m is 0.42 eV, as a mean over polarisations. Several states lie at each end, and the Kane energy is summed over those at one end. No transition at that point up to 3.0 eV higher has a mean Kane energy of 1 eV. But absorption is strong just above that gap, so the transition across the least direct gap doesn't describe the edge.", "Some polarisation reaches 1 per μm at 2.45 eV, and each has done so by 2.70 eV. But they don't all reach it at once until 3.16 eV.", "Up to 9 eV, the mean ε₂, smoothed by 0.1 eV, has 5 peaks, of which the lowest in energy and the most prominent are 6.8 at 2.5 eV, 1.2 at 3.5 eV, 1.6 at 4.1 eV and 0.97 at 6.6 eV.", "The mean index doesn't rise from 656 nm to 486, where it is 2.01 and 1.50, so it has no Abbe number.", "Sunlight (AM1.5G) offers 6.9 mA/cm² above the band gap of 2.44 eV, of which a film 500 nm thick on a mirror, with no reflection at its front, absorbs 5.2. With only the radiative loss of a perfect absorber with that gap, a film's efficiency would be 10.2%. That is as uncertain as the absorption near the edge.", "The shift exceeds the gap that it corrects, so the strength of the absorption near the edge is uncertain. Where that absorption is strong, the index is uncertain too, even at long wavelengths. In a magnet one shift for all transitions is crude, and those within an ion's own shell, which colour many such crystals, are missing. Local fields, which are strong in a molecule or a molecular ion, would lower the index most along its bonds, and can halve the birefringence.", "The remaining notes are on the crystal's structure and ground state.", "Without a U, the gap in r²SCAN of a compound with moments on an open d shell can be several times too narrow."]}, "run_times": {"this_property": ["HSE06 single point with band energies (48 atoms, 12 k-points, bands at 6 k-points, spin-polarised): 2.4 min on 32 vCPUs (Intel Xeon).", "r²SCAN single point with independent-particle optics (48 atoms, 64 k-points, 323 bands, k·p interpolation between the k-points, spin-polarised): 7.5 min on 16 vCPUs (Intel Xeon).", "r²SCAN single point with independent-particle optics (48 atoms, 64 k-points, 1 k-point for the optics, 63 empty bands, spin-polarised): 4.9 min on 16 vCPUs (Intel Xeon).", "Together these used 4.6 vCPU-hours."]}}